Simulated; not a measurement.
{"formula": "Ta2MoMn", "space_group": "Fm-3m", "property": "magnetic ground state among collinear orders", "method": {"name": "r²SCAN", "program": "dft", "known_error": "On metals of V to Ni other than oxides and halides in our tests, it told rightly whether a magnet has a net moment or is an antiferromagnet in 82 of 96, made strong magnets' net moments 14% too large on average, and gave moments to 13 of 22 that have no magnetic order. Its competing phases and elements may have used any of our builds. Put on one zero, their energies agreed within 0.13 meV per atom in nine of ten, but about one magnetic run in fifty ended in another state."}, "notes": ["The moments are spins alone, and a site's is that within a sphere whose radius is about 0.4 of its atom's shortest bond.", "The values with spin–orbit coupling rest on a further run, with no atom moved and the spins started along c. All the others leave it out.", "Moments that are too large can reverse the polarisation's sign, as they do in iron.", "In our tests r²SCAN made most magnetic metals' net moments too large, a few by over half. A weak moment can be several times too large, and even a large one may not be real."], "caution": "Some of these results are doubtful; see the notes after them.", "values": {"magnetic_order": "ferromagnetic", "kind_of_order_is_decided_in_this_method": true, "net_moment_μB_per_formula_unit": 0.64, "magnetisation_T": 0.12, "site_moments_μB": {"Ta": -0.22, "Mo": 0.17, "Mn": 1.15}, "spin_polarisation_at_fermi_level_percent": -54, "with_spin_orbit": {"sizes_of_spin_moments_μB": {"Ta": 0.22, "Mo": 0.17, "Mn": 1.15}, "net_spin_moment_μB_per_formula_unit": 0.65}, "without_it_on_the_same_k_points": {"sizes_of_spin_moments_μB": {"Ta": 0.22, "Mo": 0.17, "Mn": 1.16}, "net_spin_moment_μB_per_formula_unit": 0.65}, "list_of_orders": [{"order": "parallel spins", "energy_meV_per_magnetic_atom": 0}, {"order": "spins opposed in 1/4 of the Mn–Mn pairs at 4.44 Å and half at 6.28 Å", "energy_meV_per_magnetic_atom": 34}, {"order": "spins opposed in 2/3 of the Mn–Mn pairs at 4.44 Å and none at 6.28 Å", "energy_meV_per_magnetic_atom": 38}, {"order": "spins opposed in 2/3 of the Mn–Mn pairs at 4.44 Å and 1/3 at 6.28 Å (0.6 μB on Mn)", "energy_meV_per_magnetic_atom": 48}]}, "structure": {"cell": {"a": 6.284}, "sites": [["Ta", "8c", 0.25, 0.25, 0.25], ["Mo", "4a", 0, 0, 0], ["Mn", "4b", 0.5, 0.5, 0.5]], "relaxed_in": "r²SCAN", "starting_structure": "a calculated one from the Alexandria database"}, "ground_state": {"method": "r²SCAN", "program": "dft", "energy_above_hull_meV_per_atom": 60}, "notes_on_the_results": {"notes": ["By their coarse meshes of k-points, the list's energies can be several meV off.", "The polarisation is averaged over about 0.1 eV, and is negative since it favours the minority spin.", "This is the lowest state found from nine collinear starts. The list's distances and energies, per Mn, are from rougher runs with fewer k-points, on the structure relaxed from parallel spins. With the full k-points, and relaxed only where that promised a gain, the best other state of short period (spins opposed in 2/3 of the pairs at 4.44 Å and none at 6.28 Å) lies 44 meV per Mn higher. An order that turns over less often, as with two layers up and two down, or unevenly, as with one spin in four, lies closer to parallel spins, at +34 meV per Mn in the rougher runs, but isn't counted as the best other state. The list leaves out the state without moments, which lies at +49."]}}